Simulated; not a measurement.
{"formula": "Ba3Cu2Zn4", "space_group": "P-6m2", "property": "orbital make-up of the electronic states", "method": {"name": "r²SCAN, with Löwdin's projections of the states", "program": "our DFT code", "known_error": "In our tests on 61 crystals, our DFT code and VASP agreed within 0.05 eV on a centre and 1 point on a share nine times in ten, but another choice of orbitals often changes a share by 10 to 60% of itself, and typically moves a centre by 0.1 eV, or by 0.3 for an early metal's d and 0.7 for a metal's p."}, "notes": ["Our DFT code projects the states on free atoms' orbitals, made orthogonal by Löwdin's method, and our own script averages over energy, so counts and shares are approximate.", "A shell's centre is the mean energy of the middle 80% of its filled states, over all its element's atoms, and its marks are the means around their 10% and 90% points. Its count includes its share of the bonds, so a formally empty shell has one too.", "In our tests against measurement (in arXiv:1505.05245 and arXiv:2007.11150), r²SCAN put the d states of Zn and Cd 1.6 to 3.2 eV too high.", "Energies are from the Fermi level, and states are counted down to −12 eV, or −17 for Ba 5p and Zn 3d. A shell may have gaps between its marks, so its centre is a mean and needn't be a level. Weight in a distant band can pull a mark far out, and the centre too.", "Densities of states are of both spins, and are converged to about 5%, except beside narrow peaks and in dips. Those at the Fermi level are averaged over about 0.1 eV, so beside a steep edge they take in its tail.", "The empty d shell of Ba is projected on for the shares, and not for the counts.", "The d shell of Ba is wide enough to take in part of the neighbours' states, so its weight at the Fermi level can be too high.", "These states are calculated without spin–orbit coupling, which would split Ba 5p."], "caution": "Some of these results are doubtful; see the notes after them.", "structure": {"cell": {"a": 4.504, "c": 27.669}, "sites": [["Ba", "2g", 0, 0, 0.0771], ["Ba", "2g", 0, 0, 0.2502], ["Ba", "2g", 0, 0, 0.4146], ["Cu", "1c", "1/3", "2/3", 0], ["Cu", "1e", "2/3", "1/3", 0], ["Cu", "2h", "1/3", "2/3", 0.3323], ["Zn", "1d", "1/3", "2/3", 0.5], ["Zn", "1f", "2/3", "1/3", 0.5], ["Zn", "2h", "1/3", "2/3", 0.1642], ["Zn", "2i", "2/3", "1/3", 0.1644], ["Zn", "2i", "2/3", "1/3", 0.3324]], "relaxed_in": "r²SCAN", "starting_structure": "a calculated one from the Alexandria database"}, "values": {"filled_shells": {"Ba 5p": {"electrons_per_atom": 6.0, "centre_eV": -13.93, "lower_mark_eV": -14.1, "upper_mark_eV": -13.8}, "Cu 3d": {"electrons_per_atom": 9.9, "centre_eV": -2.82, "lower_mark_eV": -3.2, "upper_mark_eV": -2.3}, "Zn 3d": {"electrons_per_atom": 10.0, "centre_eV": -7.4, "lower_mark_eV": -7.7, "upper_mark_eV": -7.1}}, "states_at_the_fermi_level_per_eV_per_atom": 0.55, "mean_states_per_eV_per_atom_in_ranges_from_the_fermi_level": {"−1.5 to 0 eV": 0.44, "−0.3 to 0 eV": 0.69, "0 to 0.3 eV": 0.54, "0 to 1.5 eV": 0.83}, "shares_at_the_fermi_level_percent": {"Ba 5d": 51, "Cu 3d": 2, "the rest": 47}, "states_at_the_fermi_level_per_eV_per_atom_of_its_element": {"Ba 5d": 0.84, "Cu 3d": 0.047, "Zn 3d": 0.005}}, "ground_state": {"method": "r²SCAN", "program": "our DFT code", "energy_above_hull_meV_per_atom": 52, "magnetic_order": "none"}, "notes_on_the_results": {"notes": ["Within 1.5 eV of the Fermi level the density of states, per eV and atom and averaged over about 0.1 eV, is highest (1.34) at +0.45 eV. It stays above half of that from +0.28 to +1.18 eV. Within 1.5 eV of the Fermi level it is lowest (0.27) at −0.80 eV.", "The rest of the states lies in shells that aren't named, such as most elements' outer s, or in no orbital, as between the atoms. At the Fermi level it is so large that the named shells are a poor description. Most metals' empty p shells aren't projected on, so their neighbours' counts and shares take in part of that weight."]}, "run_times": {"this_property": ["Our DFT code, r²SCAN single point with density of states, 2 runs (18 atoms, 243 k-points, 867-point k-mesh for the density of states): 94 s to 2.7 min each on 16 vCPUs (Intel Xeon).", "Of these, the runs added for the analysis of the shells (methods run: r²SCAN) used 25 vCPU-minutes.", "Of these, the runs added for the analysis of the Fermi level (methods run: r²SCAN) used 44 vCPU-minutes.", "A calculation may also rest on runs that weren't added for it."]}}